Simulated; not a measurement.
{"formula": "V5CrRu2", "space_group": "I4/mmm", "property": "Mössbauer parameters", "of": {"nucleus": "99Ru"}, "method": {"name": "r²SCAN", "program": "dft", "known_error": "In our tests its isomer shifts missed 11 measured ones by 0.06 mm/s on average, of a range of 1.9."}, "notes": ["The parameters are for atoms at rest. Velocities are for the γ ray of 89.4 keV. The coupling is eQVzz, for the excited level's tabulated quadrupole moment Q of +231 mb (Stone, IAEA, INDC(NDS)-0833, 2021).", "The hyperfine field rests on the calculated magnetic order, leaves out its orbital and dipolar parts, which can be as large, and isn't given as a value. In our tests on two oxides, with parallel spins, it was 0.9 and 2.9 times the measured one.", "The isomer shift is against Ru metal, from the density at the nucleus by a straight line that is fitted to the measured shifts of 11 sites. Four of those are complex ions, which we calculated in salts of our own choice. We haven't compared this nucleus's calculated couplings with measured ones.", "The gradients are those of the magnetic state, whose order, uneven filling of the orbitals or slight distortion can give a site a gradient or an asymmetry that the structure's symmetry forbids.", "The remaining notes are on the crystal's structure and ground state.", "r²SCAN puts the magnetic metals Cr, Fe and Co too low in energy beside many of their compounds, so one that has been made can seem unstable, most of all where that element is among its competing phases.", "r²SCAN can give a metal moments that are too large, or that the real one lacks, and can choose the wrong order."], "structure": {"cell": {"a": 4.181, "c": 11.905}, "sites": [["V", "2a", 0, 0, 0], ["V", "8g", 0, 0.5, 0.1215], ["Cr", "2b", 0, 0, 0.5], ["Ru", "4e", 0, 0, 0.2505]], "relaxed_in": "r²SCAN", "starting_structure": "a calculated one from the Alexandria database"}, "values": {"sites": {"Ru": {"isomer_shift_mm_per_s": 0.13, "quadrupole_coupling_mm_per_s": -0.21, "Vzz_1e21_V_per_m2": -2.74, "asymmetry": 0, "Vzz_axis": "along c", "contact_hyperfine_field_T": null}}}, "ground_state": {"method": "r²SCAN", "program": "dft", "energy_above_hull_meV_per_atom": 22, "magnetic_order": "ferrimagnetic"}, "notes_on_the_results": {"notes": ["At Ru the calculation gives a contact hyperfine field of +1.7 T, counted as positive along the crystal's net spin moment.", "By Löwdin's projections, Ru's d orbitals hold 7.36 electrons, and dxy + dx²−y² − (dxz + dyz)/2 − dz² is +0.02, with z along the axis of Vzz. These counts move charge from anions to cations, so they compare only between sites with like neighbours, and to about 0.03 electron. A positive imbalance makes Vzz more positive, but uneven p orbitals, which aren't counted, often outweigh it."]}, "run_times": {"this_property": ["r²SCAN single point with electric field gradients, 2 runs (8 atoms, spin-polarised): 50 s (1,944 k-points) and 86 s (4,000 k-points) on 16 vCPUs (AMD EPYC).", "r²SCAN single point (8 atoms, 864 k-points, spin-polarised): 1.7 min on 4 vCPUs (AMD EPYC).", "Together these used 43 vCPU-minutes."]}}